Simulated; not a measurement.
{"formula": "BaSr2Y6O12", "space_group": "P-6", "property": "relaxed structure and formation energy", "method": {"name": "r²SCAN", "program": "dft", "known_error": "On oxides and halides in our tests, it missed measured formation enthalpies by 0.07 eV per atom and volumes by 1% on average. Its competing phases and elements may have used any of our builds. Put on one zero, their energies agreed within 0.13 meV per atom in nine of ten, but about one magnetic run in fifty ended in another state."}, "notes": ["A learned potential took the relaxation's first steps, and DFT finished it. No distortion of lower symmetry was looked for, except any that an order of spins or orbitals brings, so the crystal may be unstable against one.", "The hull is built from a list of measured and predicted phases of these elements, in the same method. Most of those were relaxed by a learned potential and then loosely by DFT, which in a few left the potential's cell as it was.", "In our tests the cohesive energies of 22 transition metals missed by 0.4 eV per atom on average, and a compound carries its elements' errors in proportion.", "A label such as Sr1 counts that element's sites, in the structure's order.", "The formation energy is relative to bcc Ba, fcc Sr (ferromagnetic in r²SCAN, unlike the real metal; the moments lower that metal by about 8 meV per Sr atom), hcp Y (ferromagnetic in r²SCAN, unlike the real metal; the moments lower that metal by about 40 meV per Y atom) and O₂ molecules.", "Our list of phases has no other structure of this formula, so none was compared.", "The relaxed crystal is itself among the listed phases, one from the Materials Project.", "The gap in r²SCAN is typically 20 to 30% too narrow, by our tests."], "values": {"formation_energy_eV_per_atom": -3.596, "energy_above_hull_meV_per_atom": 16, "cohesive_energy_eV_per_atom": 6.66, "band_gap_eV": 3.47, "gap_is_direct": true, "least_direct_gap_eV": 3.47, "density_g_per_cm3": 5.47, "volume_Å3_per_atom": 15.01, "magnetic_order": "none", "dimensions_of_bonding": 3, "is_polar": false, "nearest_neighbours_Å": {"Y–O": 2.22, "Sr–O": 2.54, "Ba–O": 2.79}, "neighbours": {"Ba": "9 O (3 at 2.79 and 6 at 3.05 Å)", "Sr1": "9 O (6 at 2.58 and 3 at 3.21 Å)", "Sr2": "6 O at 2.54 Å [SrO₆ trigonal prism]", "Y1 and Y2": "6 O at 2.22 to 2.37 Å [YO₆ octahedron, angles 79 to 106°]", "O1": "3 Y (2 at 2.22 and 1 at 2.23 Å), 1 Ba at 2.79 Å and 1 Sr at 3.21 Å", "O2": "3 Y (1 at 2.31 and 2 at 2.37 Å) and 2 Sr at 2.54 Å", "O3": "3 Y (1 at 2.29 and 2 at 2.34 Å) and 2 Sr at 2.58 Å", "O4": "3 Y (1 at 2.27 and 2 at 2.28 Å) and 2 Ba at 3.05 Å"}, "shortest_distances_of_other_pairs_Å": {"Sr–Y": 3.37, "Ba–Ba": 3.44, "Sr–Sr": 3.44, "Y–Y": 3.44, "Ba–Y": 3.57}, "lowest_mixture_of_other_formulas": [{"formula": "SrY2O4", "space_group": "Pnma", "share_of_atoms": 0.667, "formation_energy_eV_per_atom": -3.626, "structure_is_from": "the Materials Project"}, {"formula": "BaY2O4", "space_group": "Pnma", "share_of_atoms": 0.333, "formation_energy_eV_per_atom": -3.585, "structure_is_from": "the Materials Project"}], "energy_above_that_mixture_meV_per_atom": 16}, "structure": {"cell": {"a": 10.29, "c": 3.437}, "sites": [["Ba", "1a", 0, 0, 0], ["Sr", "1c", "1/3", "2/3", 0], ["Sr", "1f", "2/3", "1/3", 0.5], ["Y", "3j", 0.3481, 0.0016, 0], ["Y", "3k", 0.0022, 0.6552, 0.5], ["O", "3j", 0.1153, 0.806, 0], ["O", "3j", 0.5219, 0.3932, 0], ["O", "3k", 0.1232, 0.5197, 0.5], ["O", "3k", 0.2798, 0.1011, 0.5]], "relaxed_in": "r²SCAN", "before_relaxation": {"source": "a calculated one from the Materials Project", "space_group": "P-6", "cell": {"a": 10.416, "c": 3.466}, "sites": [["Ba", "1a", 0, 0, 0], ["Sr", "1c", "1/3", "2/3", 0], ["Sr", "1f", "2/3", "1/3", 0.5], ["Y", "3j", 0.3491, 0.0006, 0], ["Y", "3k", 0.0009, 0.6546, 0.5], ["O", "3j", 0.1113, 0.8089, 0], ["O", "3j", 0.5227, 0.395, 0], ["O", "3k", 0.1256, 0.5227, 0.5], ["O", "3k", 0.2891, 0.1044, 0.5]]}}, "notes_on_the_results": {"notes": ["Through its 9 O, Ba shares faces with 2 Ba and 3 Y, edges with 6 Y, and corners with 3 Sr and 6 Y. Through its 9 O, Sr1 shares faces with 2 Sr and 3 Y, edges with 6 Y, and corners with 3 Ba and 6 Y. Through its 6 O, Sr2 shares faces with 2 Sr, edges with 3 Y, and corners with 12 Y. Through its 6 O, Y1 shares faces with 1 Ba and 1 Sr, edges with 4 Y, and corners with 2 Ba, 4 Sr and 4 Y (Y–O–Y 121 to 126°). Through its 6 O, Y2 shares edges with 2 Ba, 3 Sr and 4 Y, and corners with 2 Sr and 4 Y (Y–O–Y 121 to 126°).", "No moments survive from a start with parallel spins.", "The band gap is direct, at Γ. The valence bands are as high at M, to within 0.01 eV."]}, "run_times": {"relaxation_and_ground_state": ["The learned potential PET-MAD, first guess at the structure, which DFT may not use (21 atoms): 15 s on 4 vCPUs (AMD EPYC).", "r²SCAN single point, 2 runs (21 atoms): 34 s (176 k-points) and 35 s (63 k-points, spin-polarised) on 4 vCPUs (AMD EPYC).", "r²SCAN relaxation (21 atoms, 63 k-points, 5 steps): 14 s on 16 vCPUs (AMD EPYC).", "r²SCAN single point with band energies (21 atoms, 63 k-points, bands at 40 k-points): 18 s on 16 vCPUs (AMD EPYC).", "r²SCAN single point with band energies (21 atoms, 63 k-points, bands at 12 k-points): 24 s on 4 vCPUs (AMD EPYC).", "Together these used 16 vCPU-minutes."]}}